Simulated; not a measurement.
{"formula": "Ag5Bi", "space_group": "Cmmm", "property": "orbital make-up of the electronic states", "method": {"name": "r²SCAN, with Löwdin's projections of the states", "program": "our DFT code", "known_error": "In our tests on 61 crystals, our DFT code and VASP agreed within 0.05 eV on a centre and 1 point on a share nine times in ten, but another choice of orbitals often changes a share by 10 to 60% of itself, and typically moves a centre by 0.1 eV, or by 0.3 for an early metal's d and 0.7 for a metal's p."}, "notes": ["Our DFT code projects the states on free atoms' orbitals, made orthogonal by Löwdin's method, and our own script averages over energy, so counts and shares are approximate.", "A shell's centre is the mean energy of the middle 80% of its filled states, over all its element's atoms, and its marks are the means around their 10% and 90% points. Its count includes its share of the bonds, so a formally empty shell has one too.", "Energies are from the Fermi level, and states are counted down to −12 eV, or −17 for Bi 6s and Bi 6p. A shell may have gaps between its marks, so its centre is a mean and needn't be a level. Weight in a distant band can pull a mark far out, and the centre too.", "Densities of states are of both spins, and are converged to about 5%, except beside narrow peaks and in dips. Those at the Fermi level are averaged over about 0.1 eV, so beside a steep edge they take in its tail.", "These states are calculated without spin–orbit coupling, which would split Bi 6p."], "caution": "Some of these results are doubtful; see the notes after them.", "values": {"filled_shells": {"Ag 4d": {"electrons_per_atom": 9.9, "centre_eV": -4.76, "lower_mark_eV": -5.9, "upper_mark_eV": -3.6}, "Bi 6s": {"electrons_per_atom": 1.9, "centre_eV": -11.08, "lower_mark_eV": -12.1, "upper_mark_eV": -3.6}, "Bi 6p": {"electrons_per_atom": 3.8, "centre_eV": -3.26, "lower_mark_eV": -6.3, "upper_mark_eV": -0.5}}, "states_at_the_fermi_level_per_eV_per_atom": 0.26, "mean_states_per_eV_per_atom_in_ranges_from_the_fermi_level": {"−1.5 to 0 eV": 0.32, "−0.3 to 0 eV": 0.3, "0 to 0.3 eV": 0.25, "0 to 1.5 eV": 0.26}, "shares_at_the_fermi_level_percent": {"Bi 6p": 39, "Ag 4d": 13, "Bi 6s": 1, "the rest": 46}, "states_at_the_fermi_level_per_eV_per_atom_of_its_element": {"Ag 4d": 0.041, "Bi 6s": 0.023, "Bi 6p": 0.62}}, "structure": {"cell": {"a": 4.253, "b": 12.923, "c": 4.234}, "sites": [["Ag", "2a", 0, 0, 0], ["Ag", "4i", 0, 0.3254, 0], ["Ag", "4j", 0, 0.1737, 0.5], ["Bi", "2c", 0.5, 0, 0.5]], "relaxed_in": "r²SCAN", "starting_structure": "a calculated one from the Alexandria database"}, "ground_state": {"method": "r²SCAN", "program": "our DFT code", "energy_above_hull_meV_per_atom": 73, "magnetic_order": "none"}, "notes_on_the_results": {"notes": ["Within 1.5 eV of the Fermi level the density of states, per eV and atom and averaged over about 0.1 eV, is highest (0.35) at −1.25 eV. Within 1.5 eV of the Fermi level it is lowest (0.21) at the upper end of that range.", "The rest of the states lies in shells that aren't named, such as most elements' outer s, or in no orbital, as between the atoms. At the Fermi level it is so large that the named shells are a poor description. Most metals' empty p shells aren't projected on, so their neighbours' counts and shares take in part of that weight."]}, "run_times": {"this_property": ["Our DFT code, r²SCAN single point with density of states (6 atoms, 9×9×9 k-mesh, 16×16×16 k-mesh for the density of states): 43 s on 16 vCPUs (Intel Xeon)."]}}